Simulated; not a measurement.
{"formula": "Ca2Cr2O7", "space_group": "P-1", "property": "magnetic ground state among collinear orders", "method": {"name": "r²SCAN+U (U = 1 eV on Cr)", "program": "dft", "known_error": "On oxides and halides with a U in our tests, it told rightly whether a magnet has a net moment or is an antiferromagnet in 158 of 184, missed measured ordered moments by 0.3 μB on average, and gave an order to 10 of 11 that really have none. Its competing phases and elements may have used one too. Put on one zero, their energies agreed within 0.13 meV per atom in nine of ten, but about one magnetic run in fifty ended in another state."}, "notes": ["The moments are spins alone, and a site's is that within a sphere whose radius is about 0.4 of its atom's shortest bond.", "A label such as Cr1 counts that element's sites, in the structure's order."], "caution": "Some of these results are doubtful; see the notes after them.", "values": {"magnetic_order": "ferromagnetic", "kind_of_order_is_decided_in_this_method": false, "net_moment_μB_per_formula_unit": 2.0, "magnetisation_T": 0.16, "site_moments_μB": {"Cr1": 0.86, "Cr2": 0.77, "O4": -0.1, "O7": -0.04}, "list_of_orders": [{"order": "parallel spins", "energy_meV_per_magnetic_atom": 0}, {"order": "spins opposed in none of the Cr1–Cr1 pairs at 2.85 Å, none of the Cr2–Cr2 pairs at 3.84 Å, none of the Cr1–Cr2 pairs at 4.22 Å and all of the Cr2–Cr2 pairs at 4.58 Å", "energy_meV_per_magnetic_atom": 0.4}, {"order": "spins opposed in none of the Cr1–Cr1 pairs at 2.85 Å, all of the Cr2–Cr2 pairs at 3.84 Å, none of the Cr1–Cr2 pairs at 4.22 Å and all of the Cr2–Cr2 pairs at 4.58 Å", "energy_meV_per_magnetic_atom": 0.6}, {"order": "spins opposed in all of the Cr1–Cr1 pairs at 2.85 Å, all of the Cr2–Cr2 pairs at 3.84 Å, all of the Cr1–Cr2 pairs at 4.22 Å and all of the Cr2–Cr2 pairs at 4.58 Å", "energy_meV_per_magnetic_atom": 6.6}]}, "structure": {"cell": {"a": 6.655, "b": 6.903, "c": 6.964, "alpha": 86, "beta": 62.92, "gamma": 83.82}, "sites": [["Ca", "2i", 0.2273, 0.4222, 0.2371], ["Ca", "2i", 0.2418, 0.8399, 0.8256], ["Cr", "2i", 0.2239, 0.934, 0.349], ["Cr", "2i", 0.3055, 0.3375, 0.7309], ["O", "2i", 0.0277, 0.8946, 0.6309], ["O", "2i", 0.1429, 0.1792, 0.9186], ["O", "2i", 0.1575, 0.4502, 0.6074], ["O", "2i", 0.2374, 0.7748, 0.1827], ["O", "2i", 0.3712, 0.5066, 0.8578], ["O", "2i", 0.3919, 0.1198, 0.2517], ["O", "2i", 0.4476, 0.7911, 0.4348]], "relaxed_in": "r²SCAN+U (U = 1 eV on Cr)", "starting_structure": "a guess, made by putting other elements into another crystal's structure, and relaxing or resizing it with learned potentials"}, "ground_state": {"method": "r²SCAN+U", "program": "dft", "energy_above_hull_meV_per_atom": 55}, "notes_on_the_results": {"notes": ["By their coarse meshes of k-points, the list's energies can be several meV off.", "The magnetic order is undecided, since the lowest states are too close to rank with confidence. One of them has opposed spins and no net moment, and the values are for another.", "This is the lowest state found from 41 collinear starts. The list's distances and energies, per Cr, are from rougher runs with fewer k-points, on the structure relaxed from parallel spins. With the full k-points, and relaxed only where that promised a gain, the best other state lies 0.4 meV per Cr higher. The gap depends on the order: in r²SCAN+U and on the same k-points, another state, with opposed spins and no net moment, has a gap that is 0.12 eV wider. In the rougher runs, an opposed order at +3.4 meV per Cr has a gap in r²SCAN+U that is 0.20 eV wider than parallel spins'. The list leaves out further states, from +0.7 up.", "The electrons with a U may settle in several states, and this is the lowest that a search found in this cell.", "In our tests on oxides of tetravalent or pentavalent Cr, so narrow a gap in r²SCAN with a U was typically a quarter of HSE06's. So it may be several times too narrow, though the only one that we could set against measurement was too wide."]}}